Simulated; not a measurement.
{"formula": "AcIrAsO", "space_group": "P4/nmm", "property": "Bader charges", "method": {"name": "r²SCAN, with Bader's analysis of the density", "program": "our DFT code", "known_error": "In our tests on over 100 crystals, our DFT code's and VASP's mean charges of an element differed by 0.01 e in the median, and by about 0.3 e at most, in perchlorates, where our DFT code's match a calculation with all the electrons."}, "notes": ["A Bader charge is not an oxidation state: in a salt it's usually smaller, and in an alloy it also counts how the atoms share the space.", "Our own script averages the atoms' charges, and gives any maximum of the density on a bond between two like atoms of a non-metal or metalloid to those atoms.", "Electrons between the atoms, as in an electride, count as an atom's unless the density has a maximum there.", "The values leave out spin–orbit coupling."], "values": {"mean_charges_e": {"Ac": 2.12, "Ir": -0.48, "As": -0.21, "O": -1.44}, "mean_basin_volumes_Å3": {"Ac": 22.3, "Ir": 20.6, "As": 20.7, "O": 14.0}}, "structure": {"origin_choice": 2, "cell": {"a": 4.141, "c": 9.047}, "sites": [["Ac", "2c", 0.25, 0.25, 0.3546], ["Ir", "2a", 0.75, 0.25, 0], ["As", "2c", 0.25, 0.25, 0.85], ["O", "2b", 0.75, 0.25, 0.5]], "relaxed_in": "r²SCAN", "starting_structure": "a calculated one from the Alexandria database"}, "ground_state": {"method": "r²SCAN", "program": "our DFT code", "energy_above_hull_meV_per_atom": 0, "magnetic_order": "none"}, "run_times": {"this_property": ["Our DFT code, r²SCAN single point with Bader charges (8 atoms, 576 k-points): 50 s on 4 vCPUs (Intel Xeon)."]}}